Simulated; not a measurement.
{"property": "core-level binding energies and their shifts (XPS)", "surface": "hydroxylated monoclinic HfO₂(-111), with 2.3 terminal OH and 2.3 bridging OH per nm²", "species": "SiBr4 (silicon tetrabromide), after a reaction on the surface. It is split into Br3Si (bonded to the surface's Hf and O) and Br (bonded to the surface's Hf). Within the adsorbate 1 Br–Si bond opened.", "structure_from": "r²SCAN+rVV10 in our DFT code relaxed it, after a search with a learned potential. That search was for the whole adsorbate and met this product on the way, so other products may lie lower, and the barrier to it wasn't calculated. In that functional it lies at -2.81 eV from the clean slab and the free adsorbate.", "series": ["Core levels of the products of the adsorption of the compounds SiX4 on hydroxylated monoclinic HfO₂(-111), with 2.3 terminal OH and 2.3 bridging OH per nm², changing the ligands", "Core levels of the products of the adsorption of SiBr4 on hydroxylated crystalline oxides, changing the oxide", "Core levels of the products of the adsorption of SiBr4 on the metals, nitrides and oxides that meet in selective deposition, changing the surface", "Core levels of the products of the adsorption of SiBr4 on monoclinic HfO₂(-111), changing how the surface is ended"], "slab": "The slab was cut from the bulk crystal, with 3 trilayers, of which the lowest is held. Water was split on it, at places that were sought with the learned potential PET-MAD and ranked in r²SCAN+rVV10. Its back has the same ending, which is held too. Here its cell has 12 H, 78 O, 36 Hf, Si and 4 Br in all, on 1.31 nm², which makes 0.76 of the added species per nm². A terminal OH can lean over to bridge two Hf at almost no change of energy, so an adsorbate can move it. On the like face of ZrO₂ every OH is bridging.", "definition": "A binding energy is the energy that takes one electron out of that atom's core shell, with the other electrons relaxed and the nuclei held, as in the main line of an X-ray photoelectron spectrum (XPS). It counts from the clean face's vacuum level, with the substrate's own lines held where they are on the clean face, as spectra are aligned in practice. A measured spectrum counts from the sample's Fermi level, and so lies several eV lower, so it's the distances between the lines here, the substrate's included, that compare with one. A shift is this line less the other, so that a positive one is a higher binding energy. Its initial-state part is the change in the depth of the shell's Kohn–Sham level without a hole, and its final-state part is the rest, which is negative where the hole is better screened. Satellites, multiplets and vibrations are left out.", "method": "Plane-wave PAW DFT in VASP 6.6.1, in r²SCAN, HSE06 and PBEsol, all on that one structure, with a cutoff of 450 eV, real-space projectors, Gaussian smearing of 0.05 eV, the Γ point, and the Coulomb kernel cut off across the vacuum. The PAW files are H, O, Hf_sv_GW, Si_GW and Br_GW. Each energy is the difference of two self-consistent total energies, with and without the hole (ΔSCF). The hole is spherical and has no spin, and the rest of the core is frozen. The runs have no spin. The electron leaves the slab. Our own classical correction turns the thin slab, with a hole in every cell, into a thick solid with one hole. It treats the hole as a charge in a layered dielectric (after Komsa and Pasquarello, Phys. Rev. Lett. 110, 095505, 2013), whose permittivity is the slab's own answer to a field in r²SCAN. With a hole the bands' fillings are held, with few or no empty bands, so VASP's warnings of too few bands and of their order are expected. The energy is minimised until a step gains under 3 meV, or for at most 16 steps (twice, if those still gain over 30), in PBEsol from the ground state's orbitals, and then in each other functional from the last one's. That aims at the state which grows out of the ground state, though where the hole pulls an empty level down, electrons can drift into it. Charges are Bader's, from critic2, and count the hole's own. They're only a rough guide to a shift, since a hole makes its atom's basin swell, and the border between two atoms of one element moves easily. So a species' gain of Bader electrons overstates what the hole draws from the slab, most of all where its atom is bonded to the surface. A bond here is a distance within about 0.4 Å of the sum of two covalent radii.", "scale": "The calculation gives only differences, so each functional is made to match one measured line of each element, which no shift depends on: Si 2p3/2 at 107.1 eV in SiH4 gas (our estimate from the 107.3 eV that Ozaki et al., 2016 give for Si 2p, which we take for the doublet's centre); Br 3d5/2 at 77.36 eV in HBr gas (as given by Beach, 1985); Hf 4f7/2 at 14.2 eV from the Fermi level in hafnium (as given by the X-Ray Data Booklet), with HSE06 made to match r²SCAN on HfCl4 gas instead; O 1s at 539.9 eV in H2O gas (as given by Ozaki et al., 2016). ", "known_errors": "Our lab check was on OH, water and small molecules on oxides, half of them on TiO₂. r²SCAN missed 14 measured shifts between two lines of one element in one sample by 0.30 eV on average, or 11% of their mean size (HSE06 by 0.31 eV and PBEsol by 0.29 eV), and by 1.1 at most, and had the right sign in 14 of the 14 of 0.2 eV or more. It missed 4 distances between lines of unlike elements by 0.34 eV on average, or 0.16% (HSE06 by 0.26 eV and PBEsol by 0.53 eV), and by 0.5 at most. That met our own marks. It had no case like this one, with such a species on this sort of substrate, so these values' errors may be larger. A transition metal's own line in a compound is less sure: r²SCAN missed 6 measured shifts of Ti, Cr, Fe and Co between gases by 0.45 eV on average, or 18% (HSE06 by 0.30 eV). The scale of Hf is set in a metallic crystal, and carries over to other materials less well. On such scales r²SCAN's binding energies of gases were off from measurements by -0.1 to +0.1 eV for Sn, -1.2 to -0.3 eV for Ti, -1.1 to -0.3 eV for Cr, +0.3 to +0.4 eV for Fe and +0.2 to +0.9 eV for Co (at most 0.3%), and no other element was tested. A distance between such a line and another element's has that error too, and shifts between like compounds should be surer. On the molecules by which we chose the PAW files, r²SCAN's shifts differed on average from those of all-electron PySCF, whose whole core relaxes, by 0.18 eV for Si (7%; 6 molecules; 0.11 eV in the final-state part alone), 0.08 eV for Br (3%; 4 molecules; 0.01 eV in the final-state part alone), 0.04 eV for Hf (2%; 3 molecules; 0.25 eV in the final-state part alone) and 0.03 eV for O (2%; 8 molecules; 0.05 eV in the final-state part alone). In tests on a few insulators and semiconductors, a line moved by 0.03 eV on average and 0.16 at most with the holes twice as far apart, at the same coverage (21 holes, in PBEsol); by 0.03 eV on average and 0.10 at most with a thicker slab (9 holes, in PBEsol); by 0.01 eV on average and 0.08 at most with a finer k-mesh (15 holes, in PBEsol); by 0.03 eV on average and 0.13 at most with a cutoff of 600 eV and exact projectors (9 holes, in r²SCAN). Between our thin slabs of one compound, the distance of the substrate's own lines from each other varies by up to about 0.4 eV (0.7 in SrTiO₃). No shift of a surface species from a free molecule was checked against measurements, and such a one also has the error of the face's vacuum level. The lines are for this coverage, and include the field of the species in the other cells. In three PBEsol tests outside metals, a quarter of the coverage moved a line by 0.14 to 0.37 eV, or 14 to 27% of the species' change to the vacuum level. A line also depends on its structure: bonds 0.02 Å shorter moved one molecule's Hf 4f by 0.22 eV.", "substrate": {"about": "Its own lines are of a hole on one atom near the clean slab's middle, which is only 5 Å under its outermost atoms, moved by their initial-state shifts to the mean of that element's atoms there.", "binding_energy_eV": {"Hf 4f7/2": {"r²SCAN": 21.33, "HSE06": 21.31, "PBEsol": 20.97}, "O 1s": {"r²SCAN": 535.2, "HSE06": 535.2, "PBEsol": 535.35}}, "standard_deviation_of_those_atoms'_levels_in_r²SCAN_eV": {"Hf": 0.05, "O": 0.21}, "electronic_permittivity_in_the_slab's_middle_in_r²SCAN": 4.5, "change_of_the_vacuum_level_from_the_clean_face's_in_r²SCAN_eV": 0.76}, "lines": [{"line": "Si 2p3/2", "atom": "Si1", "which_is": "Si in Br3Si, bonded to 3 Br, and to 2 O of the surface", "atoms_like_it_with_itself": 1, "bond_lengths_ang": {"Br": [2.3, 2.32, 2.32], "surface O": [1.69, 1.75]}, "height_over_the_clean_face's_outermost_heavy_atom_ang": 0.7, "binding_energy_eV": {"r²SCAN": 108.14, "HSE06": 108.27, "PBEsol": 107.91}, "shifts": [{"from": "free SiBr4's Si bonded to 4 Br", "eV": {"r²SCAN": -1.51, "HSE06": -1.47, "PBEsol": -1.57}, "initial-state_part_in_r²SCAN_eV": -0.5, "final-state_part_in_r²SCAN_eV": -1.01}], "in_r²SCAN": {"bader_charge_without_and_with_the_hole_e": [2.82, 2.1], "species'_gain_of_bader_electrons_with_the_hole": 0.42, "correction_for_the_hole's_images_already_included_eV": 2.67}}, {"line": "Br 3d5/2", "atom": "Br2", "which_is": "Br, bonded to Hf of the surface", "atoms_like_it_with_itself": 1, "bond_lengths_ang": {"surface Hf": [2.72]}, "hydrogen_bonds": ["accepted from O, 2.22 Å from the H"], "height_over_the_clean_face's_outermost_heavy_atom_ang": 1.0, "binding_energy_eV": {"r²SCAN": 72.99, "HSE06": 72.98, "PBEsol": 73.08}, "shifts": [{"from": "free SiBr4's Br bonded to Si", "eV": {"r²SCAN": -3.55, "HSE06": -3.56, "PBEsol": -3.45}, "initial-state_part_in_r²SCAN_eV": -2.34, "final-state_part_in_r²SCAN_eV": -1.21}], "in_r²SCAN": {"bader_charge_without_and_with_the_hole_e": [-0.69, 0.07], "species'_gain_of_bader_electrons_with_the_hole": 0.2, "correction_for_the_hole's_images_already_included_eV": 2.62}}, {"line": "Br 3d5/2", "atom": "Br3", "which_is": "Br in Br3Si, bonded to Si, and to Hf of the surface", "atoms_like_it_with_itself": 2, "bond_lengths_ang": {"Si": [2.32], "surface Hf": [2.88]}, "height_over_the_clean_face's_outermost_heavy_atom_ang": 1.0, "binding_energy_eV": {"r²SCAN": 74.71, "HSE06": 74.74, "PBEsol": 74.69}, "shifts": [{"from": "free SiBr4's Br bonded to Si", "eV": {"r²SCAN": -1.84, "HSE06": -1.81, "PBEsol": -1.83}, "initial-state_part_in_r²SCAN_eV": -0.52, "final-state_part_in_r²SCAN_eV": -1.32}], "in_r²SCAN": {"bader_charge_without_and_with_the_hole_e": [-0.62, 0.05], "species'_gain_of_bader_electrons_with_the_hole": 0.18, "range_of_the_like_atoms'_initial-state_shifts_from_this_one_eV": [0.0, 0.24], "correction_for_the_hole's_images_already_included_eV": 2.67}}, {"line": "Br 3d5/2", "atom": "Br4", "which_is": "Br in Br3Si, bonded to Si", "atoms_like_it_with_itself": 1, "bond_lengths_ang": {"Si": [2.32]}, "height_over_the_clean_face's_outermost_heavy_atom_ang": 2.9, "binding_energy_eV": {"r²SCAN": 73.88, "HSE06": 73.9, "PBEsol": 73.92}, "shifts": [{"from": "free SiBr4's Br bonded to Si", "eV": {"r²SCAN": -2.66, "HSE06": -2.65, "PBEsol": -2.6}, "initial-state_part_in_r²SCAN_eV": -1.58, "final-state_part_in_r²SCAN_eV": -1.08}], "in_r²SCAN": {"bader_charge_without_and_with_the_hole_e": [-0.66, 0.07], "species'_gain_of_bader_electrons_with_the_hole": 0.17, "correction_for_the_hole's_images_already_included_eV": 2.87}}, {"line": "Hf 4f7/2", "atom": "Hf5", "which_is": "surface Hf bonded to 6 O, and to Br of the species", "atoms_like_it_with_itself": 3, "bond_lengths_ang": {"O": [1.98, 2.04, 2.13, 2.14, 2.2, 2.37], "species Br": [2.86]}, "height_over_the_clean_face's_outermost_heavy_atom_ang": -1.6, "binding_energy_eV": {"r²SCAN": 21.61, "HSE06": 21.61, "PBEsol": 21.22}, "shifts": [{"from": "the substrate's own line", "eV": {"r²SCAN": 0.28, "HSE06": 0.31, "PBEsol": 0.25}, "initial-state_part_in_r²SCAN_eV": 0.24, "final-state_part_in_r²SCAN_eV": 0.04}], "in_r²SCAN": {"bader_charge_without_and_with_the_hole_e": [2.62, 2.74], "range_of_the_like_atoms'_initial-state_shifts_from_this_one_eV": [-0.17, 0.04], "correction_for_the_hole's_images_already_included_eV": 2.41}}, {"line": "O 1s", "atom": "O6", "which_is": "surface O bonded to 3 Hf, and to Si of the species", "atoms_like_it_with_itself": 1, "bond_lengths_ang": {"Hf": [2.31, 2.37, 2.4], "species Si": [1.75]}, "height_over_the_clean_face's_outermost_heavy_atom_ang": -1.0, "binding_energy_eV": {"r²SCAN": 536.13, "HSE06": 536.14, "PBEsol": 536.19}, "shifts": [{"from": "the substrate's own line", "eV": {"r²SCAN": 0.92, "HSE06": 0.94, "PBEsol": 0.84}, "initial-state_part_in_r²SCAN_eV": 0.66, "final-state_part_in_r²SCAN_eV": 0.26}], "in_r²SCAN": {"bader_charge_without_and_with_the_hole_e": [-1.5, -0.91], "correction_for_the_hole's_images_already_included_eV": 2.5}}, {"line": "O 1s", "atom": "O7", "which_is": "surface O bonded to H and Hf, and to Si of the species", "atoms_like_it_with_itself": 1, "bond_lengths_ang": {"H": [0.99], "Hf": [2.17], "species Si": [1.69]}, "hydrogen_bonds": ["donated to Br, 2.22 Å from the H"], "height_over_the_clean_face's_outermost_heavy_atom_ang": 0.1, "binding_energy_eV": {"r²SCAN": 537.65, "HSE06": 537.65, "PBEsol": 537.6}, "shifts": [{"from": "the substrate's own line", "eV": {"r²SCAN": 2.44, "HSE06": 2.45, "PBEsol": 2.25}, "initial-state_part_in_r²SCAN_eV": 1.48, "final-state_part_in_r²SCAN_eV": 0.96}], "in_r²SCAN": {"bader_charge_without_and_with_the_hole_e": [-1.47, -0.92], "correction_for_the_hole's_images_already_included_eV": 2.6}}], "agreement_of_the_functionals": {"shifts_whose_sign_they_agree_on": 7, "shifts_whose_sign_they_disagree_on": 0, "their_mean_span": "0.09 eV, or 5% of the shifts' mean size"}, "clean_face's_top_atoms'_binding_energies_in_r²SCAN_eV": ["O bonded to H and Hf, 0.0 Å deep: 535.96", "Hf bonded to 7 O, 1.9 Å deep: 21.28", "Hf bonded to 7 O, 2.2 Å deep: 21.59", "O bonded to H and 2 Hf, 0.6 Å deep: 536.22", "O bonded to 3 Hf, 1.3 Å deep: 534.75", "O bonded to 3 Hf, 1.2 Å deep: 535.15", "Hf bonded to 6 O, 1.9 Å deep: 21.52", "O bonded to 4 Hf, 2.8 Å deep: 535.51", "O bonded to 3 Hf, 2.0 Å deep: 534.75", "O bonded to 3 Hf, 1.7 Å deep: 535.11", "O bonded to 3 Hf, 3.2 Å deep: 535.19"], "structure": {"about": "In Å, with z along the outward normal. The atoms with lines are numbered, and the rest of the species and the slab's nearest atoms follow.", "cell_ang": [[11.87, 0.0, 0.0], [-4.945, 11.033, 0.0], [0.0, 0.0, 24.0]], "atoms": ["Si1 0.00 0.00 0.00", "Br2 -4.23 1.61 0.23", "Br3 1.34 -1.87 0.28", "Br4 -0.83 -0.24 2.15", "Hf5 1.60 2.02 -2.32", "O6 0.48 0.03 -1.68", "O7 -1.56 0.22 -0.61", "Br 0.99 2.02 0.47", "H -2.35 0.46 -0.05", "O 2.81 3.54 -2.70", "O 2.44 0.93 -3.81", "O 3.31 1.15 -1.40", "O -0.19 1.93 -3.49", "Hf -1.53 0.42 -2.77", "O 0.48 3.88 -1.95", "Hf 1.08 -2.12 -2.58", "H 3.82 1.84 -0.92", "O -0.95 -1.54 -3.31", "Hf -4.60 1.66 -2.46", "O -3.43 -0.17 -2.61", "H -6.51 3.35 -0.17", "O -2.55 2.24 -2.60", "O 3.06 -1.48 -2.50", "O 6.04 0.01 -1.95", "O -0.20 -3.65 -1.91", "O -3.04 -2.57 -1.35", "O -4.99 3.73 -2.12", "Hf 4.27 0.11 -2.96", "Hf 1.71 5.38 -2.67", "O 3.87 -3.92 -0.73", "Hf -1.32 3.83 -2.97", "O 1.44 2.53 -5.82"]}, "run_times": ["the ground state of a slab in VASP, in PBEsol and then r²SCAN and then HSE06, with its answer to a field (131 atoms): 4,216 s on 16 vCPUs (AMD EPYC).", "a core hole of a slab in VASP, in PBEsol and then r²SCAN and then HSE06, 7 runs (131 atoms): 1,947 to 3,608 s each on 16 vCPUs (AMD EPYC, Intel Xeon)."]}